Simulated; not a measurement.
{"formula": "ZnSiF6", "space_group": "R-3", "property": "band gap under pressure", "method": {"name": "r²SCAN, from cells of slightly less and more volume with the shape and atoms relaxed, at 0 K", "program": "dft", "known_error": "In our tests of r²SCAN on nine mostly stiff crystals without moments, the gap's dE/d ln V was on average 1.0 eV from the measured one and its dE/dP 7 meV per GPa, though a soft crystal's error per GPa can be many times that."}, "notes": ["The remaining notes are on the crystal's structure and ground state.", "The gap of a halide in r²SCAN is typically 25 to 35% too narrow, by our tests."], "values": {"gap_slope_with_pressure_meV_per_GPa": 30.8, "gap_slope_with_log_volume_eV": -1.07, "least_direct_gap_slope_with_log_volume_eV": -2.05, "hydrostatic_bulk_modulus_GPa": 34.7}, "structure": {"cell": {"a": 4.873, "c": 12.89}, "sites": [["Zn", "3a", 0, 0, 0], ["Si", "3b", 0, 0, 0.5], ["F", "18f", 0.0342, 0.4015, 0.2424]], "relaxed_in": "r²SCAN", "starting_structure": "a calculated one, made by putting other elements into a structure from the Materials Project or the Crystallography Open Database and relaxing it with the learned potential PET-OMat"}, "ground_state": {"method": "r²SCAN", "program": "dft", "energy_above_hull_meV_per_atom": 0, "band_gap_eV": 6.86, "magnetic_order": "none"}, "notes_on_the_results": {"notes": ["With 2% less and more volume (steps of 0.02 in ln V), and the shape and atoms relaxed, the pressure changes by +0.72 and −0.67 GPa, which is a bulk modulus of 34.7 GPa. Each 1% of volume changes a by 0.51% and c by −0.01%.", "The r²SCAN gap changes by +22 meV when squeezed and by −21 meV when stretched, so dE/d ln V is −1.07 eV and dE/dP is 30.8 meV per GPa.", "The least direct gap changes by +40 meV when squeezed and by −42 meV when stretched, so its dE/d ln V is −2.05 eV and its dE/dP is 59.1 meV per GPa."]}, "run_times": {"this_property": ["r²SCAN relaxation in a fixed cell, 5 runs (8 atoms, 432 k-points): from 6 s (4 steps) to 11 s (3 steps) on 16 vCPUs (AMD EPYC), summing to 39 s.", "r²SCAN single point with band energies, 3 runs (8 atoms, 100 k-points, bands at 40 k-points): 6 s each on 4 vCPUs (AMD EPYC), summing to 18 s.", "Together these used 12 vCPU-minutes."]}}